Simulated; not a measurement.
{"formula": "Ra2SrNpO6", "space_group": "P2_1/c", "property": "refractive index and optical absorption", "method": {"name": "r²SCAN by independent particles, moved to HSE06's gap, without excitons, local fields, phonons or spin–orbit coupling", "program": "dft", "known_error": "We have no test on magnets, and in our tests on 54 other crystals with direct gaps over 1.2 eV, it missed the refractive index measured below the gap by 3% on average."}, "notes": ["In a magnet one shift for all transitions is crude, and those within an ion's own shell, which colour many such crystals, are missing. With Np, spin–orbit coupling could lower the edge by anything from almost nothing to about 1.2 eV, and no value from this spectrum is corrected for that. If p, d or f levels of Np form a band edge, spin–orbit coupling mixes them, which can brighten a weak or forbidden transition, though not one that parity forbids. r²SCAN misplaces the f levels of Np, so the transitions from or to them are unreliable.", "Spin–orbit coupling, which is left out, splits a partly filled f shell, and may change the gap and this spectrum markedly.", "The onsets share the error of HSE06's gap. We have no test on such magnets, and in our tests on four magnetic dioxides of actinides HSE06 missed the measured gap by 0.3 eV on average.", "The remaining notes are on the crystal's structure and ground state.", "Nearly all the compounds of Ra from which the hull is built are copies of like elements' compounds, so a missing competing phase is likelier than usual.", "A partly filled 5f shell has several states in r²SCAN, and a calculation can end in one that is up to 0.1 eV per atom above the lowest, with another gap and another ranking of the magnetic orders.", "The ground state's moments on neptunium are the spins alone, without the orbital moments that spin–orbit coupling brings. The real moments on neptunium, and their order, may be quite different, or they may vanish.", "r²SCAN puts the filled 5f levels of neptunium too high and the empty ones too low, so the real gap may be much wider than r²SCAN's, as it was by 1.5 to 2 eV in our tests of three dioxides.", "With spin–orbit coupling a gap in r²SCAN is usually too narrow, so it needn't be nearer the real one than the gap without.", "r²SCAN can choose the wrong magnetic order, or give one to a crystal that really has none."], "caution": "The crystal's structure or ground state is in some doubt; see the notes after the results.", "values": {"refractive_index_at_long_wavelengths": 1.94, "electronic_permittivity": 3.76, "refractive_index_at_589_nm": 1.97, "refractive_index_at_589_nm_by_polarisation": {"along b": 1.97, "nearly perpendicular to the ab plane": 1.97, "at 7° from a": 1.98}, "birefringence_at_long_wavelengths": 0.01, "birefringence_at_589_nm": 0.011, "abbe_number": 39, "onset_of_direct_absorption_at_1_per_μm_eV": 5.21, "onset_above_band_gap_eV": 0.85, "onset_of_direct_absorption_at_10_per_μm_eV": 5.35, "direct_absorption_at_589_nm_per_μm": 0, "efficiency_of_an_ideal_solar_cell_0.5_μm_thick_by_direct_absorption_percent": 0.0}, "structure": {"cell": {"a": 6.356, "b": 6.294, "c": 10.905, "beta": 125.26}, "sites": [["Ra", "4e", 0.2559, 0.0145, 0.7508], ["Sr", "2a", 0, 0, 0], ["Np", "2d", 0.5, 0, 0.5], ["O", "4e", 0.2046, 0.0107, 0.2729], ["O", "4e", 0.2909, 0.7114, 0.0358], ["O", "4e", 0.3312, 0.2505, 0.0386]], "relaxed_in": "r²SCAN", "starting_structure": "a guess, made by putting other elements into another crystal's structure, with its cell estimated from like compounds, by learned potentials and a fit to DFT's volumes"}, "ground_state": {"method": "r²SCAN", "program": "dft", "energy_above_hull_meV_per_atom": 0, "magnetic_order": "antiferromagnetic", "kind_of_order_is_decided_in_this_method": false}, "notes_on_the_results": {"notes": ["Every transition is moved up by 2.06 eV, which makes the least direct gap 4.37 eV, as in HSE06. That is also its band gap, to within 0.02 eV.", "The transition across r²SCAN's least direct gap is forbidden or nearly so: its Kane energy 2|p|²/m is under 0.01 eV. The first transition at that point whose mean Kane energy is 1 eV or more lies 2.94 eV higher.", "Direct absorption that is under 1 per μm, but can still matter in a thick piece, begins at the least direct gap of 4.37 eV.", "The polarisations' onsets lie close together: their spread, from where one reaches 1 per μm to where all do, is 0.02 eV.", "Up to 11 eV, the mean ε₂, smoothed by 0.1 eV, has 5 peaks, of which the lowest in energy and the most prominent are 3.5 at 5.9 eV, 4.3 at 7.5 eV, 5.1 at 8.5 eV and 5.2 at 10.2 eV.", "The remaining notes are on the crystal's structure and ground state.", "The magnetic order is undecided, since the lowest states are too close to rank with confidence.", "The ground state's band edges weren't searched for again with spin–orbit coupling, so its gap with that may be too wide."]}, "run_times": {"this_property": ["HSE06 single point with band energies, 2 runs (40 atoms, 9 k-points, bands at 3 k-points, spin-polarised): 16 to 19 min each on 32 vCPUs (Intel Xeon).", "PBEsol+U single point, 2 runs (40 atoms, 9 k-points, spin-polarised): 40 to 41 s each on 4 vCPUs (Intel Xeon).", "PBEsol+U search for the lowest filling of the orbitals (40 atoms, 9 k-points, spin-polarised, light settings): 37 s on 4 vCPUs (Intel Xeon).", "r²SCAN single point with independent-particle optics, 2 runs (40 atoms, 54 k-points, spin-polarised): 2.3 min (1 k-point for the optics, 169 empty bands) and 1.9 h (249 empty bands, k·p interpolation between the k-points) on 16 vCPUs (Intel Xeon).", "Together these used 49 vCPU-hours."]}}